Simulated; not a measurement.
{"film": "amorphous In–Ga–Zn oxide (In:Ga:Zn = 1:1:2)", "defect": "an added water molecule", "series": "Water molecules in amorphous In–Ga–Zn oxide (In:Ga:Zn = 1:1:2), from site to site", "method": "Plane-wave PAW DFT in our DFT code, at the one k-point (¼, ¼, ¼) and at the film's own fixed lattice. r²SCAN found the structures, with the middle of a smooth cutoff at 330 eV in the searches and then at 540 eV. HSE06, DD-PBE0 and HISS are single points at those structures, at 510 eV. DD-PBE0 has 1/ε∞ = 0.28 of exact exchange, by the film's calculated ε∞, and HISS is a double range-separated hybrid. An even number of electrons was relaxed without spin, and then tested for a lower magnetic state in r²SCAN, but not in the hybrids. \"HSE06, relaxed\" is no single point, but has each structure converged again in HSE06. At each charge DFT relaxed starting structures about the site. Where a first round of those gave a form of the wanted sort, with an even number of electrons, a learned potential proposed more. The lowest form of that sort was taken, which needn't be the lowest in the cell. Where hops were searched, it then settled, step by step, into any lower minimum that it reaches with its charge kept, either over less than 0.2 eV or, if that minimum is no hop away, by a way no higher than its lowest hop. The film wasn't annealed about it. Only the neutral molecule was searched, whole or split into two hydroxyls. For those, each H in turn was also tried on every O within 6 Å of the chosen one, so they needn't be neighbours. The first starts lay within about 3.5 Å of the chosen O, and were followed wherever they relaxed to. No dispersion correction was added, which would lower a molecule's energy in the film. Its turning and rattling are treated as harmonic vibrations, which is crude in a wide void. A formation energy counts from the free molecule at rest. The edges are from a 2×2×2 mesh through Γ. Electrons that spread over more than a quarter of the atoms are the band's, and give no value. Atoms' charges and spins, lengths and harmonic wavenumbers are r²SCAN's, the last with all but the defect's own atoms held. A free energy adds the ideal gases, those atoms' modes and an O₂'s spin states, less the chosen O's three modes for each O of the film that those atoms include or replace, and no other change in the film's vibrations or edges. To see whether the glass itself had relaxed, each of r²SCAN's forms was undone and relaxed, which can miss a gain. A form one hop away wasn't, and may include one. It's the end of a hop that was recorded, and others may end lower. In, Ga and Zn count as bonded to O, F or N within 2.65, 2.35 and 2.5 Å, and to Cl within 0.35 more. Two anions are bonded within 2.1 Å, or 2.3 with Cl. A metal's count of O leaves out an added O₂. Its bond to O is broken or made if it passes that length by 0.15 Å on both sides. Coordinates are in Å from the middle of the defect's anions, or from the O that has most of a lone hole, as are a form's distances to the chosen site and to other forms. The film's change leaves out any atom that is added or taken out, with its bonds.", "film's_making": "The film is modelled by 8 cubic, periodic and stoichiometric cells of 162 atoms, with no surface and no hydrogen of their own. A learned potential cooled each from a melt, at 30 K/ps from 1,900 to 700 K, at no pressure. Most compositions were cooled more slowly, but those like this one then tend to crystallise. r²SCAN relaxed the cells to zero pressure, though a cube keeps a shear stress of about 1 GPa, and aged them: it put a vacancy (neutral, and +2) or a proton at each O, or a hydride beside each metal atom, relaxed, undid that and relaxed again, and kept any form that was over 0.04 eV lower with no O–O or metal–metal bond. A wider search can still find lower ones. A sputtered or ALD film isn't made so, and its structure may differ.", "known_errors": "At 30 sites of ten such defects in three compositions, r²SCAN's search was repeated with up to twice the starts and other random shakes. Of their 55 forms, 51 kept their energy within 0.05 eV. The other four differed by 0.3 to 0.5 eV (20 to 35% of r²SCAN's mean gap), two each way, so a search can miss a lower form. In cells four times as large, relaxed again in r²SCAN at the lower cutoff and with no new search, 55 formation energies moved by 0.13 eV, and 39 levels by 0.12 (root mean squares; both about 9% of that gap). Those of charged added O, of two holes and of two trapped electrons moved by up to 0.5. At the same structures, 16 r²SCAN levels differed in VASP by 0.04 eV, and 47 formation energies by 0.08 (root mean squares; 3 and 6% of that gap).", "lab_check": "No energy or level of this defect in an amorphous film was compared with a measurement, so those and their trends with composition are unchecked. In crystals, the enthalpies of making Zn(OH)₂, GaOOH and In(OH)₃ from their metals' oxides and water vapour were compared with measured ones, at 298 K and with r²SCAN's harmonic modes. HSE06's were 20% off (0.14 eV for each H₂O; a root mean square), within our bar of 0.2 eV, DD-PBE0's 19%, HISS's 18% and r²SCAN's 6%. HSE06's changes between metals were off by 97% of the measured changes (0.2 eV), which misses our bar of 50%, mostly as it binds GaOOH's water too weakly. The other hybrids' were about as far off, and r²SCAN's by 25%.", "cell": {"atoms": "In18 Ga18 Zn36 O90", "side_Å": 12.79, "film's_density_g/cm³": 5.67}, "site": "cell 2, site 116, an O that was chosen beside its cell's widest void", "cell's_gap_eV": {"r²SCAN": 1.35, "HSE06": 2.46, "DD-PBE0": 3.45, "HISS": 3.37, "HSE06, relaxed": 2.51}, "charges": [{"charge": "0", "starting_structures": "166", "it_is": "two hydroxyls", "its_anions": [{"atom": "O", "its_metals_(and_how_many_O_each_has)": "Ga at 1.85 Å (4 O), Zn at 2.07 Å (4 O)", "Bader_charge_e": -1.3}, {"atom": "O", "its_metals_(and_how_many_O_each_has)": "Zn at 2.03 Å (4 O), In at 2.19 Å (6 O), Zn at 2.44 Å (5 O)", "Bader_charge_e": -1.26}], "hydrogen": [{"nearest_O_Å": 0.97, "next_O_Å": 2.42, "between_those_O_Å": 3.09, "nearest_O's_metals": "Zn at 2.03 Å (4 O), In at 2.19 Å (6 O), Zn at 2.44 Å (5 O)", "other_H_Å": 4.41, "Bader_charge_e": 0.58}, {"nearest_O_Å": 0.996, "next_O_Å": 1.71, "between_those_O_Å": 2.7, "nearest_O's_metals": "Ga at 1.85 Å (4 O), Zn at 2.07 Å (4 O)", "other_H_Å": 4.41, "Bader_charge_e": 0.63}], "from_the_chosen_site_Å": 1.26, "film's_change": {"furthest_move": "In by 0.92 Å", "move_over_0.5_Å": "1 In", "bonds_broken": "1 In–O", "bonds_made": "1 In–O"}, "atoms_within_3.5_Å_xyz": "O 0.87 0.43 -0.34; In -0.64 -0.95 0.33; H -0.09 1.72 0.24; Zn 1.35 -0.45 -1.98; O -0.78 2.36 0.58; O 0.78 -2.36 -0.58; O -0.07 -0.99 2.38; O -2.41 0.03 1.37; O -2.35 -1.18 -0.99; H 1.53 -2.38 0.04; In 2.68 0.97 0.75; O 1.47 1.83 2.33; Zn -1.94 1.68 2.15; O 2.88 -0.95 1.53; O -1.52 -2.90 1.13", "its_own_atoms'_wavenumbers_cm⁻¹": [3674, 3104, 1142, 926, 895, 611, 555, 438, 338, 314, 246, 232], "formation_energy_eV": {"r²SCAN": -1.37, "HSE06": -1.0, "DD-PBE0": -1.03, "HISS": -1.07, "HSE06, relaxed": -1.0}, "to_add_for_a_free_energy_eV": {"against": "0.01 bar of H₂O", "100 °C": 0.85}, "lowest_form_of_the_other_sort": {"it_is": "a whole molecule", "its_anions": [{"atom": "O", "its_metals_(and_how_many_O_each_has)": "Zn at 2.09 Å (4 O)", "Bader_charge_e": -1.28}], "hydrogen": [{"nearest_O_Å": 1.001, "next_O_Å": 1.61, "between_those_O_Å": 2.59, "nearest_O's_metals": "Zn at 2.09 Å (4 O)", "other_H_Å": 1.572, "Bader_charge_e": 0.63}, {"nearest_O_Å": 0.995, "next_O_Å": 1.74, "between_those_O_Å": 2.73, "nearest_O's_metals": "Zn at 2.09 Å (4 O)", "other_H_Å": 1.572, "Bader_charge_e": 0.62}], "from_the_chosen_site_Å": 2.93, "film's_change": {"furthest_move": "O by 0.45 Å"}, "its_own_atoms'_wavenumbers_cm⁻¹": [3130, 2987, 1708, 955, 863, 785, 372, 238, 158], "formation_energy_eV": {"r²SCAN": -0.83, "HSE06": -0.52, "DD-PBE0": -0.55, "HISS": -0.6, "HSE06, relaxed": -0.53}, "to_add_for_a_free_energy_eV": {"against": "0.01 bar of H₂O", "100 °C": 0.84}}}], "two_hydroxyls_over_the_whole_molecule_eV": {"r²SCAN": -0.53, "HSE06": -0.48, "DD-PBE0": -0.49, "HISS": -0.47, "HSE06, relaxed": -0.47}, "note_on_the_runs": "A run of rough relaxations has up to four, with the time of all and the steps of the longest.", "run_times": ["rough r²SCAN relaxations of a search, in our DFT code, 44 runs (162 to 165 atoms): 104 to 2,203 s each on 4 vCPUs (AMD EPYC, Intel Xeon).", "relaxations with a learned potential, and not DFT (165 atoms): 7 s on one shared H100.", "r²SCAN relaxation and single point, in our DFT code, 3 runs (162 to 165 atoms): 222 to 901 s each on 8 vCPUs (AMD EPYC, Intel Xeon).", "single points in HSE06, DD-PBE0, HISS, with the search for lower states, in our DFT code, 2 runs (165 atoms): 42 to 62 s each on one H100.", "HSE06 relaxation and single point, in our DFT code, 2 runs (165 atoms): 24 to 32 s each on one H100.", "r²SCAN force constants by finite differences, in our DFT code, 3 runs (162 to 165 atoms): 488 to 1,957 s each on 8 vCPUs (Intel Xeon).", "the molecule H₂O in each method, with its modes, in our DFT code (3 atoms): 178 s on 8 vCPUs (AMD EPYC).", "rough r²SCAN relaxations of a search, in our DFT code (162 atoms): 45 s on 8 vCPUs (AMD EPYC).", "single points in HSE06, DD-PBE0, HISS, with the search for lower states, in our DFT code (162 atoms): 46 s on one H200.", "HSE06 relaxation and single point, in our DFT code (162 atoms): 19 s on one H200.", "single points in r²SCAN, HSE06, DD-PBE0, HISS, with the search for lower states, in our DFT code (162 atoms): 120 s on one H200.", "single points in HSE06, with the search for lower states, in our DFT code (162 atoms): 39 s on one H200."]}